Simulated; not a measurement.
{"formula": "RbMn4S8", "space_group": "R-3m", "property": "magnetic ground state among collinear orders", "method": {"name": "r²SCAN", "program": "dft", "known_error": "On metals of V to Ni other than oxides and halides in our tests, it told rightly whether a magnet has a net moment or is an antiferromagnet in 82 of 96, made strong magnets' net moments 14% too large on average, and gave moments to 13 of 22 that have no magnetic order. Its competing phases and elements may have used any of our builds. Put on one zero, their energies agreed within 0.13 meV per atom in nine of ten, but about one magnetic run in fifty ended in another state."}, "notes": ["The moments are spins alone, and a site's is that within a sphere whose radius is about 0.4 of its atom's shortest bond.", "A label such as Mn1 counts that element's sites, in the structure's order.", "Moments that are too large can reverse the polarisation's sign, as they do in iron.", "In our tests r²SCAN made most magnetic metals' net moments too large, a few by over half. A weak moment can be several times too large, and even a large one may not be real.", "Without a U, r²SCAN can turn an insulating sulfide or selenide with moments into a metal, as r²SCAN did GaV₄S₈ in our tests, though most such metals had no gap in HSE06 either."], "caution": "Some of these results are doubtful; see the notes after them.", "structure": {"cell": {"a": 6.79, "c": 24.722}, "sites": [["Rb", "3a", 0, 0, 0], ["Mn", "3b", 0, 0, 0.5], ["Mn", "9d", 0.5, 0, 0.5], ["S", "6c", 0, 0, 0.2194], ["S", "18h", 0.1699, 0.8301, 0.5531]], "relaxed_in": "r²SCAN", "starting_structure": "a calculated one from the Alexandria database"}, "values": {"magnetic_order": "ferrimagnetic", "kind_of_order_is_decided_in_this_method": false, "net_moment_μB_per_formula_unit": 5.14, "magnetisation_T": 0.18, "site_moments_μB": {"Mn1": -3.47, "Mn2": 2.92, "S1": -0.09, "S2": -0.04}, "spin_polarisation_at_fermi_level_percent": -44, "list_of_orders": [{"order": "the ground state's order (spins opposed in all of the Mn1–Mn2 pairs at 3.40 Å and all at 8.48 Å)", "energy_meV_per_magnetic_atom": -10.9}, {"order": "spins opposed in all of the Mn1–Mn2 pairs at 3.40 Å and none at 8.48 Å", "energy_meV_per_magnetic_atom": -10.9}, {"order": "parallel spins", "energy_meV_per_magnetic_atom": 0}, {"order": "spins opposed in none of the Mn1–Mn2 pairs at 3.40 Å and all at 8.48 Å", "energy_meV_per_magnetic_atom": 0.0}]}, "ground_state": {"method": "r²SCAN", "program": "dft", "energy_above_hull_meV_per_atom": 0}, "notes_on_the_results": {"notes": ["By their coarse meshes of k-points, the list's energies can be several meV off.", "The polarisation is averaged over about 0.1 eV, and is negative since it favours the minority spin.", "The magnetic order is undecided, since the lowest states are too close to rank with confidence. One of them has opposed spins and no net moment, and the values are for another. Spins are opposed in all of the Mn1–Mn2 pairs at 3.40 Å and in none of the Mn2–Mn2 pairs at 3.40 Å.", "This is the lowest state found from eight collinear starts. The list's distances and energies, per Mn, are from rougher runs with fewer k-points, on the structure relaxed from parallel spins. With the two compared states relaxed and with the full k-points, this state lies 14.3 meV per Mn below parallel spins. The list leaves out further states, from +0.5 up.", "It isn't a half-metal: the majority spin has a gap of 0.49 eV, but the Fermi level lies 0.10 eV above it."]}}